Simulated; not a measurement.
{"formula": "Gd2AsCl2", "space_group": "P-3m1", "property": "Mössbauer parameters", "of": {"nucleus": "155Gd"}, "method": {"name": "r²SCAN+rVV10", "program": "dft", "known_error": "In our tests its isomer shifts missed 17 measured ones by 0.02 mm/s on average, of a range of 0.7."}, "notes": ["The parameters are for atoms at rest. Velocities are for the γ ray of 86.5 keV. The coupling is eQVzz, for the ground level's tabulated quadrupole moment Q of +1270 mb (Stone, IAEA, INDC(NDS)-0833, 2021).", "The isomer shift is against a source in SmPd₃, from the density at the nucleus by a straight line that is fitted to the measured shifts of 17 sites. Thirteen of those sites are in closely related silicides, and none is in an oxide. In our tests on three metals, Vzz was 0.4 to 1.6 times the measured one.", "Spin–orbit coupling is left out, which can move the gradients at and beside Gd. In our tests it moved some heavy elements' by next to nothing, and Bi's in Bi₂Se₃ by over half.", "The gradients are those of the magnetic state, whose order, uneven filling of the orbitals or slight distortion can give a site a gradient or an asymmetry that the structure's symmetry forbids.", "The remaining notes are on the crystal's structure and ground state.", "Without a U, r²SCAN+rVV10 can turn an insulating oxide or halide with moments into a metal."], "caution": "The crystal's structure or ground state is in some doubt; see the notes after the results.", "structure": {"cell": {"a": 4.044, "c": 9.243}, "sites": [["Gd", "2d", "1/3", "2/3", 0.1756], ["As", "1a", 0, 0, 0], ["Cl", "2d", "1/3", "2/3", 0.6517]], "relaxed_in": "r²SCAN+rVV10", "starting_structure": "a calculated one, made by putting other elements into a structure from the Materials Project or the Crystallography Open Database and relaxing it with the learned potential PET-OMat"}, "values": {"sites": {"Gd": {"isomer_shift_mm_per_s": 0.62, "quadrupole_coupling_mm_per_s": 0.96, "Vzz_1e21_V_per_m2": 2.19, "asymmetry": 0, "Vzz_axis": "along c"}}}, "ground_state": {"method": "r²SCAN+rVV10", "program": "dft", "energy_above_hull_meV_per_atom": 0, "magnetic_order": "antiferromagnetic"}, "notes_on_the_results": {"notes": ["No hyperfine field is given, since in our tests at Eu and Gd its contact part was 3 to 8 times the whole measured field.", "The remaining notes are on the crystal's structure and ground state.", "r²SCAN+rVV10 can choose the wrong magnetic order in a metal."]}, "run_times": {"this_property": ["r²SCAN+rVV10 single point with electric field gradients, 2 runs (10 atoms, spin-polarised): 42 s (972 k-points) and 86 s (1,764 k-points) on 16 vCPUs (Intel Xeon)."]}}